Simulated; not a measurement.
{"series": "Al in the voids of amorphous alloys that are about half Co", "what_changes": "the other metal", "about": "These values are gathered from the members' own records, and the series may have further members that aren't given here. A pair of members is compared in the methods that have both. The methods disagree on it if two put it in opposite orders, each by more than any stated margin, and it's otherwise too close to tell if one is within that margin. Signs are counted likewise. A percentage is null where the mean size is within the margin. Agreement between methods doesn't show that they're right.", "quantities": [{"quantity": "the mean solution energy of an extra atom that was put into a void, against its element, in eV", "methods_and_checks": ["Plane-wave PAW DFT, on paths that a learned potential proposed, in cells of 100 to 120 atoms that learned potentials quenched. The other methods are single points on them, and PBEsol's and RPBE's are scaled to their own volumes. This missed its check. In 16 scored cases in glasses of metals alone, the main method's mean barrier was on average 48% from the measured activation energy of diffusion (Hahn et al., 1987; Dörner and Mehrer, 1991; Sharma et al., 1994; Faupel et al., 2003; Rigoni et al., 2024), and too low in all, where our mark was 20%. So these single hops' barriers and rates shouldn't be taken for those of long-range diffusion. Changes between guests in one glass were off by a mean of 0.18 eV, or 65% of their measured size, and 8 of the 8 over 0.3 eV had the right sign. Ag's mean barrier in CuZr was 32% over a doubtful measurement that we had set aside beforehand. No solution energy was checked. Sites differ, so in nitrides and carbides a case's mean solution energy has a standard error of about 0.24 eV (34% of its typical size), and its mean barrier one of 0.23 eV (18%). In other hosts those are 0.16 eV (26%) and 0.18 eV (16%)."]}, {"quantity": "the mean barrier of the lowest single hop that was found from where it came to rest, in eV", "methods_and_checks": ["Plane-wave PAW DFT, on paths that a learned potential proposed, in cells of 100 to 120 atoms that learned potentials quenched. The other methods are single points on them, and PBEsol's and RPBE's are scaled to their own volumes. This missed its check. In 16 scored cases in glasses of metals alone, the main method's mean barrier was on average 48% from the measured activation energy of diffusion (Hahn et al., 1987; Dörner and Mehrer, 1991; Sharma et al., 1994; Faupel et al., 2003; Rigoni et al., 2024), and too low in all, where our mark was 20%. So these single hops' barriers and rates shouldn't be taken for those of long-range diffusion. Changes between guests in one glass were off by a mean of 0.18 eV, or 65% of their measured size, and 8 of the 8 over 0.3 eV had the right sign. Ag's mean barrier in CuZr was 32% over a doubtful measurement that we had set aside beforehand. No solution energy was checked. Sites differ, so in nitrides and carbides a case's mean solution energy has a standard error of about 0.24 eV (34% of its typical size), and its mean barrier one of 0.23 eV (18%). In other hosts those are 0.16 eV (26%) and 0.18 eV (16%)."], "members": [{"member": "amorphous Co₅₀Ti₅₀"}, {"member": "amorphous Co₅₀Zr₅₀"}, {"member": "amorphous Co₅₀Ta₅₀"}, {"member": "amorphous Co₅₅W₄₅"}]}, {"quantity": "the mean energy at that hop's top, against the guest's element, in eV", "methods_and_checks": ["Plane-wave PAW DFT, on paths that a learned potential proposed, in cells of 100 to 120 atoms that learned potentials quenched. The other methods are single points on them, and PBEsol's and RPBE's are scaled to their own volumes. This missed its check. In 16 scored cases in glasses of metals alone, the main method's mean barrier was on average 48% from the measured activation energy of diffusion (Hahn et al., 1987; Dörner and Mehrer, 1991; Sharma et al., 1994; Faupel et al., 2003; Rigoni et al., 2024), and too low in all, where our mark was 20%. So these single hops' barriers and rates shouldn't be taken for those of long-range diffusion. Changes between guests in one glass were off by a mean of 0.18 eV, or 65% of their measured size, and 8 of the 8 over 0.3 eV had the right sign. Ag's mean barrier in CuZr was 32% over a doubtful measurement that we had set aside beforehand. No solution energy was checked. Sites differ, so in nitrides and carbides a case's mean solution energy has a standard error of about 0.24 eV (34% of its typical size), and its mean barrier one of 0.23 eV (18%). In other hosts those are 0.16 eV (26%) and 0.18 eV (16%)."], "members": [{"member": "amorphous Co₅₀Ti₅₀"}, {"member": "amorphous Co₅₀Zr₅₀"}, {"member": "amorphous Co₅₀Ta₅₀"}, {"member": "amorphous Co₅₅W₄₅"}]}]}